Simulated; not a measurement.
{"formula": "Ba6SbAs2P", "space_group": "P2_1/c", "property": "spin–orbit splittings at the band edges", "method": {"name": "r²SCAN with spin–orbit coupling", "program": "dft", "known_error": "In our tests on 11 semiconductors with no atom heavier than tellurium, r²SCAN's split-off energies were typically 5% under the measured ones (in Carrier and Wei, arXiv:cond-mat/0403409), while its gaps are usually too narrow, and its spin splittings have had only one test against measurement (Sakano et al., arXiv:1205.3005)."}, "notes": ["The bands, and so the gap, were made self-consistent with spin–orbit coupling, with no atom moved.", "The crystal has an inversion, which with time reversal keeps every level twofold, so no band's spins are split.", "The remaining notes are on the crystal's structure and ground state.", "Without spin–orbit coupling, a narrow gap in r²SCAN+rVV10 of a compound of Sb, Te, Hg or Tl can be too wide as well as too narrow."], "structure": {"cell": {"a": 8.301, "b": 8.781, "c": 13.963, "beta": 123.76}, "sites": [["Ba", "4e", 0.1312, 0.1635, 0.4525], ["Ba", "4e", 0.2125, 0.7028, 0.3936], ["Ba", "4e", 0.4184, 0.1034, 0.2604], ["Sb", "2a", 0, 0, 0], ["As", "4e", 0.2086, 0.0659, 0.7257], ["P", "2d", 0.5, 0, 0.5]], "relaxed_in": "r²SCAN+rVV10", "starting_structure": "a calculated one from the Alexandria database"}, "values": {"r²SCAN_gap_without_the_coupling_eV": 1.11, "r²SCAN_gap_with_the_coupling_eV": 1.09, "valence_top_at": "Γ", "conduction_bottom_at": "Γ", "valence_spin_splitting_meV": 0, "valence_spin_splitting_coefficient_α_eV_Å": 0, "conduction_spin_splitting_meV": 0, "conduction_spin_splitting_coefficient_α_eV_Å": 0}, "ground_state": {"method": "r²SCAN+rVV10", "program": "dft", "energy_above_hull_meV_per_atom": 97, "magnetic_order": "none"}, "notes_on_the_results": {"notes": ["Without the coupling, neither edge is a threefold level that lies clear of the other bands, so no split-off energy is given."]}, "run_times": {"this_property": ["r²SCAN single point (20 atoms, 12 k-points): 20 s on 4 vCPUs (Intel Xeon).", "r²SCAN single point (20 atoms, 54 k-points): 15 s on 16 vCPUs (AMD EPYC).", "r²SCAN single point with band energies (20 atoms, 12 k-points, bands at 58 k-points): 22 s on 16 vCPUs (AMD EPYC).", "r²SCAN single point with band energies (20 atoms, 12 k-points, bands at 5 k-points): 30 s on 4 vCPUs (Intel Xeon).", "r²SCAN+SOC single point with band energies (20 atoms, 12 k-points, with a search for the band edges over many further k-points): 58 s on 16 vCPUs (Intel Xeon).", "Together these used 29 vCPU-minutes."]}}